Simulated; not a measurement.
{"material": "amorphous SiO₂/largely crystalline HfO₂ with an oxide layer of 75% Gd and 25% Ca", "family": "dipole layers between amorphous silica and largely crystalline hafnia", "design": {"dopant": "Gd", "codopant": "Ca", "share": 25}, "added_cations_1e14_per_cm2": {"Ca": 1.81, "Gd": 5.44}, "method": "Learned potentials made this structure. NEP89 quenched the two films, and PET-MAD relaxed them, and then, with every mass set to 25 u, melted the middle of the stack at 5000 K, held it at 3200 K for 4.5 ps, cooled it to 1400 K in 9 ps and then to 100 K, and relaxed it. r²SCAN in VASP at 420 eV (PAW, Γ point, dipole correction) then relaxed it for up to 12 steps, towards 0.12 eV/Å. Atoms tagged 0 stayed where the potentials put them, and those tagged 2 moved as one body. A threshold shift is the vacuum step of a blank, which is the same stack with a layer of HfO₂, less this stack's. The learned potential is poor for open 4f shells, so it melted Y in place of Gd, and only the DFT relaxation tells the two apart. There Gd is trivalent, with its 4f electrons held in the core, so their levels are left out of the gap. Our DFT code has no PAW file of Eu, Gd or Yb with 4f in the core, so VASP calculated these cells. The undoped ones are our DFT code's.", "check_against_measurements": "This method missed its check: for six elements, differences between mean shifts were 0.32 V off, where 0.25 was allowed and predicting no change gives 0.44. That supports a large change's direction, and not its size. The other quantities are unchecked. No measured shift was compared for Ca. Measured with Gd alone, in other stacks: about −0.35 V from a cap of unknown dose, though +0.11 V without the gate's silicon overlayer (Caraveo-Frescas et al., Applied Physics Letters, 2012).", "limits": "There is no silicon channel, gate metal or fixed charge, and the layer was put at the interface by hand. The potentials have no explicit long-range electrostatics. PET-MAD's energies favour large dipoles more than r²SCAN's do, so it probably exaggerates differences between layers. The slab's free faces can set its gap. The melt's height is fixed by an assumed volume for each oxide, which the added thickness mostly repeats.", "note": "This is one small glass. Its step scatters from glass to glass by 0.6 to 1.2 V, depending on the layer, so only the mean of many is a prediction. A state's shares are of its weight inside VASP's PAW spheres, and another division would give other shares.", "zero_of_the_shifts": "The blank only adds HfO₂ to HfO₂, which should shift nothing, yet its vacuum step lies 0.26 ± 0.05 V from that of the stack with no layer, for an unknown cause. So the zero of these shifts is unsure by about that much, and those from the blank were mostly more negative than the measured ones.", "threshold_shift_of_all_cells_V": {"mean": -0.67, "standard_error": 0.079, "cells": 127, "mean_from_the_stack_with_no_layer": -0.409}, "r2SCAN": {"vacuum_step_hafnia_less_silica_eV": -0.426, "slab_gap_eV": 4.114, "highest_filled_state_shares": {"O": 0.95, "Si": 0.01, "Hf": 0.01, "Gd": 0.03, "Ca": 0.01}, "lowest_empty_state_shares": {"O": 0.14, "Si": 0.0, "Hf": 0.81, "Gd": 0.04, "Ca": 0.0}, "threshold_shift_V": -1.162, "largest_force_left_eV_per_angstrom": 0.135, "dopants": {"Ca": {"effective_coordination_number": 4.6, "oxygen_bond_angstrom": 2.327, "share_of_its_oxygens_on_Si": 0.7, "share_of_its_oxygens_on_Hf": 0.4}, "Gd": {"effective_coordination_number": 5.15, "oxygen_bond_angstrom": 2.296, "share_of_its_oxygens_on_Si": 0.48, "share_of_its_oxygens_on_Hf": 0.6}}, "Si_O_Si_bridges": 42, "oxygens_on_one_Si": 12, "O_O_bonds": 0}, "structure_from_the_learned_potentials": {"cell_angstrom": [10.5, 10.5, 29.0], "elements": "O Si O O Si O O O O O O O Si Si O O Si Si O O Si O O O O O O Si Si O Si Si O Si Si Si O Si O O O Si Si O O O O O Si Si O O Si Si O O O O O O Si O O O O Si O O O O Si O O O O Hf O O Hf O O O O O O O Hf O O O O O O Hf O O O O Hf O O O Hf Hf O O Hf Hf O O O O O O O O Hf O Hf O Hf Hf O Hf O Hf O Hf O Hf Hf O Hf O O Hf O Hf Hf O O Hf O Hf Gd O O Gd Gd O Gd O O O Ca Gd Gd O O O O O Ca", "tags": "1110101000100111000001001001111110110001010111110001001000010100101100101222221122111122212121221122121111222111111212221222212121112121222112111111111111111111111", "positions_angstrom": [[4.185, 3.767, 10.532], [2.126, 1.0, 15.264], [8.968, 2.581, 11.42], [10.174, 3.996, 5.202], [5.326, 2.932, 11.327], [6.128, 1.006, 5.68], [5.888, 1.829, 10.242], [4.032, 7.667, 8.304], [0.287, 7.834, 7.518], [8.171, 8.088, 7.868], [2.508, 0.642, 10.941], [9.475, 1.37, 5.594], [5.433, 10.312, 6.575], [3.021, 4.052, 9.437], [9.488, 8.75, 9.903], [8.975, 0.062, 11.697], [9.619, 8.668, 8.268], [2.504, 10.096, 6.836], [2.319, 4.42, 5.581], [2.261, 8.677, 6.034], [0.765, 8.012, 5.974], [2.035, 6.237, 12.549], [1.303, 0.606, 6.463], [10.314, 9.224, 5.363], [6.746, 7.017, 9.854], [5.412, 8.695, 6.257], [7.575, 3.194, 5.504], [1.532, 1.765, 10.426], [1.692, 6.534, 10.967], [1.124, 2.87, 11.632], [5.936, 7.906, 10.929], [9.138, 1.207, 10.558], [10.18, 4.164, 9.816], [4.936, 7.294, 6.999], [5.902, 5.457, 12.979], [10.209, 3.681, 11.351], [6.409, 2.52, 7.807], [6.594, 1.3, 8.868], [6.242, 6.45, 7.447], [2.138, 2.702, 9.271], [8.523, 5.543, 8.426], [8.755, 8.983, 11.319], [10.264, 0.127, 6.247], [8.095, 1.021, 9.364], [9.932, 4.55, 12.653], [9.062, 8.271, 12.728], [5.616, 6.878, 12.128], [2.26, 5.35, 10.002], [9.132, 2.937, 5.911], [0.816, 5.0, 5.834], [6.099, 10.469, 8.057], [2.282, 7.95, 10.347], [6.217, 2.586, 6.181], [9.75, 4.507, 8.3], [0.108, 6.67, 11.027], [9.269, 3.171, 7.515], [0.504, 5.069, 7.433], [4.152, 6.164, 6.123], [0.719, 6.55, 5.27], [4.646, 8.856, 10.456], [3.755, 4.588, 6.354], [4.589, 5.013, 13.713], [2.544, 9.824, 8.428], [3.454, 4.271, 7.917], [7.072, 9.006, 11.393], [7.463, 6.754, 8.439], [6.335, 4.102, 11.964], [4.786, 2.037, 12.569], [3.888, 0.28, 6.434], [4.923, 3.544, 5.855], [3.335, 8.66, 9.371], [9.679, 10.195, 7.71], [9.107, 10.223, 15.289], [2.719, 2.399, 21.778], [10.493, 2.39, 21.972], [4.123, 7.64, 22.268], [2.751, 0.642, 23.729], [8.003, 0.642, 23.729], [10.469, 3.288, 16.76], [2.588, 7.748, 16.086], [10.487, 5.887, 21.977], [7.997, 4.141, 23.743], [4.074, 0.754, 20.131], [6.684, 5.501, 17.451], [0.83, 1.817, 15.746], [1.498, 8.666, 18.584], [9.37, 4.137, 22.268], [2.747, 4.139, 23.738], [0.312, 0.636, 23.787], [7.161, 1.408, 14.014], [2.71, 5.885, 21.781], [9.023, 2.084, 17.621], [7.96, 5.885, 21.782], [9.967, 5.795, 19.5], [7.97, 2.401, 21.782], [10.494, 9.385, 21.969], [1.381, 6.019, 19.026], [3.77, 4.045, 20.136], [1.461, 2.39, 23.36], [8.0, 7.638, 23.733], [9.638, 7.684, 20.093], [5.558, 7.645, 23.798], [3.059, 9.458, 19.566], [5.394, 1.739, 14.774], [9.421, 0.718, 20.174], [9.206, 4.05, 20.078], [4.123, 4.141, 22.267], [6.712, 2.393, 23.365], [5.24, 9.39, 21.976], [5.029, 10.065, 14.159], [9.082, 4.08, 15.532], [3.867, 2.403, 18.027], [6.938, 8.827, 15.997], [3.696, 5.528, 17.717], [4.529, 9.597, 18.226], [0.308, 7.638, 23.793], [5.289, 4.163, 17.562], [5.563, 0.641, 23.79], [9.375, 7.636, 22.265], [5.556, 4.141, 23.796], [7.935, 10.337, 16.912], [4.129, 0.643, 22.264], [2.748, 7.638, 23.735], [6.707, 5.89, 23.368], [5.244, 2.394, 21.975], [5.324, 1.025, 18.491], [5.236, 5.893, 21.982], [10.411, 9.562, 19.545], [2.717, 9.389, 21.779], [3.226, 5.868, 19.62], [1.493, 6.263, 16.795], [6.36, 2.881, 18.832], [1.46, 9.386, 23.36], [1.468, 4.636, 15.77], [7.969, 9.388, 21.78], [8.242, 2.228, 19.441], [0.306, 4.137, 23.794], [9.38, 0.638, 22.262], [6.71, 9.39, 23.362], [9.548, 9.48, 17.773], [7.22, 0.439, 18.815], [1.456, 5.885, 23.364], [3.904, 7.66, 20.14], [2.498, 2.331, 19.531], [10.421, 6.587, 13.188], [0.111, 1.174, 9.922], [2.668, 0.041, 16.447], [0.595, 9.266, 16.023], [7.48, 9.74, 13.893], [1.098, 3.238, 18.512], [3.429, 0.187, 12.744], [10.492, 7.198, 15.512], [7.241, 5.65, 13.911], [9.873, 5.592, 17.564], [2.627, 4.255, 13.719], [4.428, 9.075, 16.134], [8.154, 5.95, 16.029], [1.705, 10.36, 14.134], [1.56, 0.458, 19.656], [5.856, 0.718, 16.509], [5.594, 3.394, 15.801], [3.242, 1.904, 14.508], [8.152, 3.424, 13.611]]}, "structure_after_r2SCAN": {"cell_angstrom": [10.5, 10.5, 29.0], "elements": "O Si O O Si O O O O O O O Si Si O O Si Si O O Si O O O O O O Si Si O Si Si O Si Si Si O Si O O O Si Si O O O O O Si Si O O Si Si O O O O O O Si O O O O Si O O O O Si O O O O Hf O O Hf O O O O O O O Hf O O O O O O Hf O O O O Hf O O O Hf Hf O O Hf Hf O O O O O O O O Hf O Hf O Hf Hf O Hf O Hf O Hf O Hf Hf O Hf O O Hf O Hf Hf O O Hf O Hf Gd O O Gd Gd O Gd O O O Ca Gd Gd O O O O O Ca", "tags": "1110101000100111000001001001111110110001010111110001001000010100101100101222221122111122212121221122121111222111111212221222212121112121222112111111111111111111111", "positions_angstrom": [[4.044, 3.698, 10.5], [1.975, 0.905, 15.125], [8.951, 2.521, 11.381], [10.174, 3.996, 5.202], [5.22, 2.905, 11.278], [6.128, 1.006, 5.68], [5.858, 1.828, 10.221], [4.032, 7.667, 8.304], [0.287, 7.834, 7.518], [8.171, 8.088, 7.868], [2.591, 0.685, 10.727], [9.475, 1.37, 5.594], [5.433, 10.312, 6.575], [2.923, 4.058, 9.393], [9.514, 8.737, 9.89], [8.982, -0.001, 11.696], [9.619, 8.668, 8.268], [2.504, 10.096, 6.836], [2.319, 4.42, 5.581], [2.261, 8.677, 6.034], [0.765, 8.012, 5.974], [1.994, 6.205, 12.493], [1.303, 0.606, 6.463], [10.314, 9.224, 5.363], [6.729, 6.992, 9.844], [5.412, 8.695, 6.257], [7.575, 3.194, 5.504], [1.514, 1.755, 10.321], [1.64, 6.54, 10.928], [1.117, 2.817, 11.573], [5.913, 7.916, 10.883], [9.132, 1.136, 10.552], [10.154, 4.147, 9.812], [4.936, 7.294, 6.999], [5.808, 5.464, 12.901], [10.187, 3.622, 11.328], [6.409, 2.52, 7.807], [6.594, 1.3, 8.868], [6.242, 6.45, 7.447], [1.988, 2.754, 9.154], [8.523, 5.543, 8.426], [8.761, 8.924, 11.298], [10.264, 0.127, 6.247], [8.076, 0.971, 9.368], [9.895, 4.467, 12.632], [9.005, 8.18, 12.692], [5.542, 6.906, 12.077], [2.214, 5.388, 9.932], [9.132, 2.937, 5.911], [0.816, 5.0, 5.834], [6.099, 10.469, 8.057], [2.27, 7.965, 10.352], [6.217, 2.586, 6.181], [9.75, 4.507, 8.3], [0.057, 6.662, 10.979], [9.269, 3.171, 7.515], [0.504, 5.069, 7.433], [4.152, 6.164, 6.123], [0.719, 6.55, 5.27], [4.634, 8.883, 10.424], [3.755, 4.588, 6.354], [4.491, 5.091, 13.662], [2.544, 9.824, 8.428], [3.454, 4.271, 7.917], [7.072, 8.996, 11.31], [7.463, 6.754, 8.439], [6.202, 4.11, 11.882], [4.653, 2.031, 12.513], [3.888, 0.28, 6.434], [4.923, 3.544, 5.855], [3.322, 8.664, 9.362], [9.679, 10.195, 7.71], [8.95, 10.198, 15.199], [2.519, 2.226, 21.503], [10.293, 2.218, 21.698], [3.923, 7.467, 21.993], [2.551, 0.469, 23.454], [7.803, 0.47, 23.454], [10.273, 3.201, 16.603], [2.44, 7.584, 15.872], [10.287, 5.714, 21.702], [7.797, 3.969, 23.469], [3.88, 0.584, 19.877], [6.483, 5.374, 17.328], [0.697, 1.723, 15.644], [1.306, 8.54, 18.295], [9.17, 3.965, 21.993], [2.547, 3.966, 23.464], [0.112, 0.463, 23.513], [7.016, 1.354, 13.828], [2.511, 5.712, 21.506], [8.855, 1.964, 17.439], [7.76, 5.712, 21.508], [9.832, 5.616, 19.321], [7.77, 2.228, 21.508], [10.294, 9.213, 21.694], [1.231, 5.916, 18.85], [3.621, 3.876, 19.877], [1.261, 2.217, 23.085], [7.8, 7.465, 23.458], [9.476, 7.505, 19.846], [5.359, 7.472, 23.523], [2.89, 9.302, 19.294], [5.267, 1.622, 14.623], [9.242, 0.549, 19.926], [9.02, 3.878, 19.847], [3.923, 3.969, 21.993], [6.512, 2.22, 23.09], [5.04, 9.217, 21.701], [4.942, 9.976, 13.979], [8.892, 3.993, 15.399], [3.692, 2.241, 17.79], [6.831, 8.658, 15.843], [3.491, 5.37, 17.487], [4.379, 9.441, 17.997], [0.109, 7.466, 23.518], [5.112, 4.02, 17.382], [5.363, 0.469, 23.516], [9.175, 7.463, 21.99], [5.356, 3.969, 23.522], [7.769, 10.203, 16.786], [3.929, 0.47, 21.989], [2.548, 7.465, 23.46], [6.507, 5.718, 23.093], [5.044, 2.221, 21.7], [5.144, 0.88, 18.265], [5.036, 5.72, 21.707], [10.248, 9.405, 19.363], [2.518, 9.216, 21.505], [3.067, 5.702, 19.394], [1.365, 6.132, 16.644], [6.179, 2.729, 18.609], [1.26, 9.213, 23.085], [1.271, 4.553, 15.552], [7.77, 9.216, 21.506], [8.045, 2.082, 19.241], [0.106, 3.964, 23.519], [9.18, 0.465, 21.988], [6.51, 9.217, 23.087], [9.335, 9.33, 17.641], [7.022, 0.31, 18.65], [1.256, 5.713, 23.089], [3.696, 7.507, 19.878], [2.327, 2.169, 19.29], [10.376, 6.5, 13.203], [0.099, 1.095, 9.906], [2.553, -0.101, 16.254], [0.462, 9.181, 15.982], [7.363, 9.67, 13.771], [0.941, 3.15, 18.343], [3.284, 0.084, 12.615], [10.324, 7.109, 15.49], [7.162, 5.634, 13.794], [9.749, 5.371, 17.404], [2.58, 4.151, 13.62], [4.314, 8.855, 15.903], [7.993, 5.929, 15.934], [1.532, 10.303, 13.963], [1.389, 0.303, 19.383], [5.753, 0.573, 16.322], [5.46, 3.284, 15.624], [3.12, 1.797, 14.4], [8.008, 3.371, 13.492]]}, "run_times": ["melt and quench of 2 cells with the learned potential PET-MAD, 64 runs (163 atoms): 2,271 to 5,568 s each on 4 vCPUs (AMD EPYC, Intel Xeon).", "r²SCAN relaxation in VASP, 127 runs (163 atoms): 936 to 10,244 s each on 16 vCPUs (AMD EPYC, Intel Xeon).", "HSE06 single point in VASP, 4 runs (163 atoms): 1,462 to 2,427 s each on 16 vCPUs (AMD EPYC, Intel Xeon)."]}